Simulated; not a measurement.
{"formula": "BiGaAl2Se6", "space_group": "C2/c", "property": "large polarons", "method": {"name": "r²SCAN+rVV10, by Fröhlich's model and Feynman's solution of it, from the band masses, the Born charges and the vibrations at Γ, with the response to a field in r²SCAN", "program": "dft", "known_error": "In our tests on six simple semiconductors and halides, the electrons' coupling lay within 20% of the value that follows from measurements in five (listed by Devreese, arXiv:cond-mat/0004497) and was half of it in CuCl (whose measured phonon we took from memory), and holes, edges of d or f bands and compounds of Pb, Bi or Po weren't tested."}, "notes": ["Spin–orbit coupling is left out. Where an edge is made of the levels of Bi or Se, other than s levels, it can change that carrier's mass severalfold, and the other values change with the mass.", "Masses are in electron masses, at the polar phonons' energy from each band edge, and α is the Fröhlich coupling. The model leaves out short-range forces, which can trap a carrier whatever its α.", "Here k is in the reciprocal vectors of the cell that is given.", "The remaining notes are on the crystal's structure and ground state.", "Without spin–orbit coupling, the gap in r²SCAN+rVV10 of a compound of Pb, Bi or Po can be far wider than the real one, as it is in PbTe and Bi₂Te₃.", "With spin–orbit coupling a gap in r²SCAN+rVV10 is usually too narrow, so it needn't be nearer the real one than the gap without."], "values": {"electron_frohlich_coupling": 1.52, "electron_polaron_binding_meV": 32, "electron_polaron_mass_m_e": 0.7, "hole_frohlich_coupling": 2.76, "hole_polaron_binding_meV": 59, "hole_polaron_mass_m_e": 3.2, "mean_longitudinal_polar_phonon_meV": 21}, "structure": {"cell": {"a": 13.541, "b": 12.949, "c": 6.958, "beta": 112.06}, "sites": [["Bi", "4e", 0, 0.09, 0.25], ["Ga", "4e", 0, 0.8203, 0.25], ["Al", "8f", 0.0723, 0.413, 0.1248], ["Se", "8f", 0.1221, 0.4277, 0.5018], ["Se", "8f", 0.1274, 0.2503, 0.0683], ["Se", "8f", 0.129, 0.0663, 0.6891]], "relaxed_in": "r²SCAN+rVV10", "starting_structure": "a calculated one from the Alexandria database"}, "ground_state": {"method": "r²SCAN+rVV10", "program": "dft", "energy_above_hull_meV_per_atom": 60, "magnetic_order": "none"}, "notes_on_the_results": {"notes": ["ε∞ is 6.30 and ε₀ is 12.8, and 1/ε∞ − 1/ε₀, as a mean over directions, is 0.0756. The longitudinal polar modes that screen most lie between 9 and 53 meV. One mean stands for them only roughly.", "Electrons, at a point near k = (0.3, 0, −0.01): the conductivity mass is 0.50, and α uses ⟨√m⟩² = 0.57. Summed over the polar modes, α is 1.52, and with a mean phonon of 20 meV the length √(ħ/2mω) is 18.1 Å. The polaron is bound by 31.7 meV, and its mass is 0.70. With the band's anisotropy, the coupling is taken to add to the polaron's mass as α = 1.78 would in a round band. By direction and band, the masses run from about 0.35 to 1.9 or more, so one mass stands for them only roughly. Another valley at a point near k = (0.43, 0.28, −0.39), 0.12 eV further from the gap, is left out.", "Holes, at a point near k = (0.99, 0, −0.08): the conductivity mass is 1.7, and α uses ⟨√m⟩² = 1.8. Summed over the polar modes, α is 2.76, and with a mean phonon of 21 meV the length √(ħ/2mω) is 10.0 Å. The polaron is bound by 59.3 meV, and its mass is 3.2. By direction and band, the masses run from about 1.1 to 3.6 or more, so one mass stands for them only roughly."]}, "run_times": {"this_property": ["r²SCAN+rVV10 finite-difference Γ-point phonons with their ground state (20 atoms, 32 k-points): 8.6 min on 16 vCPUs (Intel Xeon).", "r²SCAN DFPT permittivity and Born charges with their ground state (20 atoms, 32 k-points, further k-points of its own for the field's response): 49 s on 16 vCPUs (Intel Xeon).", "r²SCAN+rVV10 single point with band energies, 5 runs (20 atoms, 18 k-points): from 18 s (bands at 15 k-points) to 86 s (bands at 196 k-points) on 16 vCPUs (Intel Xeon), summing to 3.9 min.", "r²SCAN+rVV10 single point with band energies (20 atoms, 18 k-points, bands at 1 k-point): 28 s on 4 vCPUs (Intel Xeon).", "Together these used 3.6 vCPU-hours."]}}